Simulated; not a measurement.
{"formula": "LiLa2VO6", "space_group": "P-1", "property": "electric field gradients and quadrupole couplings", "method": {"name": "r²SCAN", "program": "dft", "known_error": "In our tests on 74 crystals, 83 quadrupole couplings of various elements lay typically 10% from the measured ones, and within 25% four times in five, though small ones can be far off."}, "notes": ["The gradients are for atoms at rest. Vzz is the tensor's principal value of largest size. A coupling is the size of eQVzz/h, for the isotope's tabulated quadrupole moment Q (Stone, IAEA, INDC(NDS)-0833, 2021). A site's number counts its element's sites in the structure's order.", "The remaining notes are on the crystal's structure and ground state.", "In a chromate or an alkali metal's vanadate, the gap in r²SCAN can be too wide, as four were by 15 to 23% in our tests."], "caution": "Some of these results are doubtful; see the notes after them.", "structure": {"cell": {"a": 5.822, "b": 5.81, "c": 8.52, "alpha": 98.07, "beta": 100.77, "gamma": 92.75}, "sites": [["Li", "2i", 0.1648, 0.1644, 0.5003], ["La", "2i", 0.2098, 0.475, 0.8511], ["La", "2i", 0.2951, 0.0393, 0.1498], ["V", "2i", 0.2903, 0.6787, 0.4394], ["O", "2i", 0.0045, 0.7497, 0.9978], ["O", "2i", 0.0746, 0.8569, 0.3668], ["O", "2i", 0.1721, 0.4017, 0.3591], ["O", "2i", 0.3435, 0.7261, 0.6441], ["O", "2i", 0.4737, 0.2405, 0.6387], ["O", "2i", 0.4934, 0.248, 0.9929]], "relaxed_in": "r²SCAN", "starting_structure": "a measured one from the Crystallography Open Database"}, "values": {"sites": {"Li": {"Vzz_1e21_V_per_m2": 0.151, "asymmetry": 0.62, "isotope": "7Li", "quadrupole_coupling_size_MHz": 0.146, "highest_NQR_line_MHz": 0.078}, "La1": {"Vzz_1e21_V_per_m2": 6.66, "asymmetry": 0.42, "isotope": "139La", "quadrupole_coupling_size_MHz": 33.2, "highest_NQR_line_MHz": 6.97}, "La2": {"Vzz_1e21_V_per_m2": -6.39, "asymmetry": 0.98, "isotope": "139La", "quadrupole_coupling_size_MHz": 31.8, "highest_NQR_line_MHz": 6.12}, "V": {"Vzz_1e21_V_per_m2": 4.13, "asymmetry": 0.39, "Vzz_axis": "towards a neighbouring O", "isotope": "51V", "quadrupole_coupling_size_MHz": 5.19, "highest_NQR_line_MHz": 1.09}, "O1": {"Vzz_1e21_V_per_m2": -0.63, "asymmetry": 0.94, "isotope": "17O", "quadrupole_coupling_size_MHz": 0.39, "highest_NQR_line_MHz": 0.104}, "O2": {"Vzz_1e21_V_per_m2": 2.02, "asymmetry": 0.83, "isotope": "17O", "quadrupole_coupling_size_MHz": 1.25, "highest_NQR_line_MHz": 0.34}, "O3": {"Vzz_1e21_V_per_m2": 1.65, "asymmetry": 0.96, "isotope": "17O", "quadrupole_coupling_size_MHz": 1.02, "highest_NQR_line_MHz": 0.272}, "O4": {"Vzz_1e21_V_per_m2": 1.7, "asymmetry": 0.27, "isotope": "17O", "quadrupole_coupling_size_MHz": 1.05, "highest_NQR_line_MHz": 0.311}, "O5": {"Vzz_1e21_V_per_m2": -1.58, "asymmetry": 0.96, "isotope": "17O", "quadrupole_coupling_size_MHz": 0.978, "highest_NQR_line_MHz": 0.26}, "O6": {"Vzz_1e21_V_per_m2": -0.69, "asymmetry": 0.98, "isotope": "17O", "quadrupole_coupling_size_MHz": 0.426, "highest_NQR_line_MHz": 0.113}}}, "ground_state": {"method": "r²SCAN", "program": "dft", "energy_above_hull_meV_per_atom": 0, "magnetic_order": "none"}, "notes_on_the_results": {"notes": ["By Löwdin's projections, V's d orbitals hold 3.30 electrons, and dxy + dx²−y² − (dxz + dyz)/2 − dz² is +0.07, with z along the axis of Vzz. These counts move charge from anions to cations, so they compare only between sites with like neighbours, and to about 0.03 electron. A positive imbalance makes Vzz more positive, but uneven p orbitals, which aren't counted, often outweigh it.", "Where the asymmetry is near 1, Vzz's sign and axis say little."]}, "run_times": {"this_property": ["r²SCAN single point with electric field gradients (20 atoms, 160 k-points): 15 s on 16 vCPUs (AMD EPYC).", "r²SCAN single point (20 atoms, 160 k-points): 20 s on 16 vCPUs (AMD EPYC).", "Together these used 9.3 vCPU-minutes."]}}